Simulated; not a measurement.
{"formula": "Ag4SiTe5", "space_group": "I4", "property": "optical response and colour of a metal", "method": {"name": "r²SCAN+rVV10", "program": "dft", "known_error": "In our tests on 21 metals, its reflectance near 633 nm missed the measured one by 4 percentage points in the median, but by 19 to 28 in copper, TiN and AuAl₂, and in an earlier test by 38 in VN."}, "notes": ["The spectrum is that of independent particles, without local fields or spin–orbit coupling. The free electrons' damping isn't calculated, but taken as 0.1 eV. The transitions between bands are smeared by 0.1 eV, and their lifetimes, which would smooth peaks and dips, are left out.", "A reflectance is a flat surface's at normal incidence, and the colour is that of its mirror reflection in daylight. They and ε are means over polarisations. The film is free-standing and has that mean ε, and the sunlight is AM1.5G. The sphere is far smaller than the wavelength, and a value for a range is a mean over photon energy. The dip is the lowest clear local minimum from 390 to 750 nm, and its place is only rough.", "r²SCAN+rVV10 puts the filled d bands of Ag too high, so any transitions from them begin too low, in a true metal by some tenths of an eV.", "The lowest plasmon is taken as the first energy at which ε₁ rises through zero with an ε₂ under 2, or under 5 if that zero is sharp. The strongest peak of energy loss can lie far higher. Over 8 eV ε₁ often grazes zero, so the plasmon can be many eV wide, and another zero could have counted. Its energy hasn't been tested against measurement."], "structure": {"cell": {"a": 9.194, "c": 5.798}, "sites": [["Ag", "8c", 0.1077, 0.2913, 0], ["Si", "2a", 0, 0, 0.4578], ["Te", "2a", 0, 0, 0.0127], ["Te", "8c", 0.0765, 0.2846, 0.5021]], "relaxed_in": "r²SCAN+rVV10", "starting_structure": "a calculated one from the Alexandria database"}, "values": {"unscreened_plasma_energy_of_free_electrons_eV": 3.69, "least_unscreened_plasma_energy_over_polarisations_eV": 3.37, "polarisation_of_plasmon_and_onset": "along c", "lowest_plasmon_eV": 14.91, "interband_onset_eV": null, "reflectance_percent": {"450 nm": 34, "550 nm": 34, "633 nm": 37, "650 nm": 38}, "permittivity_at_633_nm": {"ε1": 1.1, "ε2": 8.3}, "dip_in_reflectance": {"wavelength_nm": 500, "reflectance_percent": 33}, "interband_ε2": {"0.5 eV": 72, "0.75 eV": 50, "1 eV": 29, "1.25 eV": 18, "1.5 eV": 11, "2 eV": 8.3, "3 eV": 10, "5 eV": 6.7}, "colour_CIELAB": {"L*": 66, "a*": 3, "b*": 1, "C*": 3}, "sunlight_absorbed_by_an_opaque_piece_percent": 47, "daylight_through_a_10_nm_film_percent": 46, "width_of_hyperbolic_range_eV": 0.0, "absorption_of_a_small_sphere_in_water_um2_per_um3": {"400 to 700 nm": 17, "700 to 1350 nm": 9.4}, "mean_interband_ε2_from_800_to_2500_nm": 33}, "ground_state": {"method": "r²SCAN+rVV10", "program": "dft", "energy_above_hull_meV_per_atom": 59, "magnetic_order": "none"}, "notes_on_the_results": {"notes": ["The free electrons' plasma energy is 3.69 eV (3.4 across c and 4.3 along c). The plasmon is given for light polarised along c, where the crystal conducts best. That polarisation's ε₁ first rises through zero at 1.83 eV, but with an ε₂ of 7.5 that is too damped to count as a plasmon. The lowest zero that is sharp, or has little loss, is the plasmon at 14.91 eV.", "Up to 8 eV, the mean ε₂ of the transitions between bands has a local peak of 16 at 3.7 eV. For light polarised along c, the ε₂ of the transitions between bands is already over 1 at 0.3 eV, the lowest energy that is looked at, so no onset is given. A clear window, in which it stays under 1 just above the plasmon, is looked for only where the plasmon lies under 5 eV.", "At 633 nm, depending on the polarisation, it reflects 38% across c and 35% along c, a contrast of 3 points.", "Between 0.5 and 5 eV, a small sphere of it in water absorbs with its most prominent peak at 1.82 eV, where its cross-section for each volume is 21 μm² per μm³ and ε is −0.22 + 7.5i for the polarisation that absorbs most. By 5 eV that cross-section has risen further, to 80. The sphere's plasmon needs ε₁ near −3.5 and a small ε₂.", "From 1.84 eV to 1.92 eV, ε₁ is negative for one polarisation and positive for another. But to count as hyperbolic it has to be larger in size than ε₂ in both, and no such range is 0.05 eV wide. Within that stretch it comes nearest at 1.87 eV, where ε is −0.90 + 8.5i across c and 0.70 + 7.6i along c."]}, "run_times": {"this_property": ["r²SCAN+rVV10 single point with independent-particle optics (10 atoms, 256 k-points, 128-point k-mesh for the optics, 151 bands, k·p interpolation between the k-points): 2.6 min on 4 vCPUs (Intel Xeon)."]}}